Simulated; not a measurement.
{"formula": "Sc4MgGa3", "space_group": "R-3m", "property": "orbital make-up of the electronic states", "method": {"name": "r²SCAN, with Löwdin's projections of the states", "program": "our DFT code", "known_error": "In our tests on 61 crystals, our DFT code and VASP agreed within 0.05 eV on a centre and 1 point on a share nine times in ten, but another choice of orbitals often changes a share by 10 to 60% of itself, and typically moves a centre by 0.1 eV, or by 0.3 for an early metal's d and 0.7 for a metal's p."}, "notes": ["Our DFT code projects the states on free atoms' orbitals, made orthogonal by Löwdin's method, and our own script averages over energy, so counts and shares are approximate.", "A shell's centre is the mean energy of the middle 80% of its filled states, over all its element's atoms, and its marks are the means around their 10% and 90% points. Its count includes its share of the bonds, so a formally empty shell has one too.", "Energies are from the Fermi level, and states are counted down to −17 eV. A shell may have gaps between its marks, so its centre is a mean and needn't be a level. Weight in a distant band can pull a mark far out, and the centre too.", "Densities of states are of both spins, and are converged to about 5%, except beside narrow peaks and in dips. Those at the Fermi level are averaged over about 0.1 eV, so beside a steep edge they take in its tail.", "The rest of the states lies in shells that aren't named, such as most elements' outer s, or in no orbital, as between the atoms. Most metals' empty p shells aren't projected on, so their neighbours' counts and shares take in part of that weight.", "The d shell of Sc is wide enough to take in part of the neighbours' states, so its weight in the filled states and at the Fermi level can be too high."], "structure": {"cell": {"a": 4.781, "c": 23.568}, "sites": [["Sc", "6c", 0, 0, 0.1301], ["Sc", "6c", 0, 0, 0.382], ["Mg", "3a", 0, 0, 0], ["Ga", "3b", 0, 0, 0.5], ["Ga", "6c", 0, 0, 0.2594]], "relaxed_in": "r²SCAN", "starting_structure": "a calculated one from the Alexandria database"}, "values": {"filled_shells": {"Sc 3d": {"electrons_per_atom": 1.9, "centre_eV": -1.67, "lower_mark_eV": -5.0, "upper_mark_eV": -0.2}, "Ga 4s": {"electrons_per_atom": 1.3, "centre_eV": -6.64, "lower_mark_eV": -8.0, "upper_mark_eV": -4.0}, "Ga 4p": {"electrons_per_atom": 2.7, "centre_eV": -2.34, "lower_mark_eV": -5.0, "upper_mark_eV": -0.8}}, "states_at_the_fermi_level_per_eV_per_atom": 0.51, "mean_states_per_eV_per_atom_in_ranges_from_the_fermi_level": {"−1.5 to 0 eV": 0.55, "−0.3 to 0 eV": 0.52, "0 to 0.3 eV": 0.51, "0 to 1.5 eV": 0.97}, "shares_at_the_fermi_level_percent": {"Sc 3d": 79, "Ga 4p": 12, "Ga 4s": 1, "the rest": 8}, "states_at_the_fermi_level_per_eV_per_atom_of_its_element": {"Sc 3d": 0.81, "Ga 4s": 0.015, "Ga 4p": 0.16}}, "ground_state": {"method": "r²SCAN", "program": "our DFT code", "energy_above_hull_meV_per_atom": 48, "magnetic_order": "none"}, "notes_on_the_results": {"notes": ["Within 1.5 eV of the Fermi level the density of states, per eV and atom and averaged over about 0.1 eV, is highest (1.52) at +1.40 eV. Within 1.5 eV of the Fermi level it is lowest (0.44) at −0.65 eV."]}, "run_times": {"this_property": ["Our DFT code, r²SCAN single point with density of states (8 atoms, 9×9×9 k-mesh, 16×16×16 k-mesh for the density of states): 22 s on 16 vCPUs (AMD EPYC)."]}}